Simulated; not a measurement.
{"formula": "Na3ZrF7", "space_group": "Cm", "property": "band gap", "method": {"name": "HSE06, without phonons or spin–orbit coupling, but for the values that name the coupling", "program": "our DFT code"}, "notes": ["Coordinates of k are in the reciprocal axes of the conventional cell."], "structure": {"cell": {"a": 7.588, "b": 7.715, "c": 6.219, "beta": 124.17}, "sites": [["Na", "2a", 0, 0, 0], ["Na", "4b", 0.023, 0.2696, 0.5594], ["Zr", "2a", 0.4685, 0, 0.0207], ["F", "2a", 0.1378, 0, 0.7585], ["F", "2a", 0.3602, 0, 0.2634], ["F", "2a", 0.6623, 0, 0.8849], ["F", "4b", 0.1718, 0.324, 0.2991], ["F", "4b", 0.3905, 0.2318, 0.8189]], "relaxed_in": "r²SCAN", "starting_structure": "a calculated one from the Materials Project"}, "values": {"band_gap_eV": 8.59, "gap_type": "indirect", "valence_top_at": "zone-boundary point k = (0, 0, 0.5)", "conduction_bottom_at": "Γ", "least_direct_gap_eV": 8.67, "least_direct_gap_at": "zone-boundary point k = (0, 0, 0.5)", "band_gap_with_spin_orbit_eV": 8.59}, "ground_state": {"method": "r²SCAN", "program": "our DFT code", "energy_above_hull_meV_per_atom": 15, "band_gap_eV": 7.09, "magnetic_order": "none"}, "repeats": [{"of": "relaxation and ground state", "report": ["VASP relaxed Na₃ZrF₇ again in r²SCAN, from our DFT code's structure but with its own starting spins, with VASP's own PAW files and energies of the elements. Our DFT code's values are in brackets.", "It has space group Cm, with a = 7.576 Å (7.588 Å), b = 7.699 Å (7.715 Å), c = 6.205 Å (6.219 Å), β = 124.16° (124.17°), and no atom shifted by more than 0.006 Å within the cell.", "Formation energy: −3.534 eV per atom (−3.514).", "Volume: 13.61 Å³ per atom (13.69).", "Gap in HSE06: 8.59 eV (8.59).", "Gap in r²SCAN: 7.09 eV (7.09).", "For the gap, VASP ran HSE06 on a coarse k-mesh. Its gap is corrected by the change in our DFT code's from that mesh to the ground state's, which is under 0.01 eV."], "run_times": {"this_calculation": ["The learned potential PET-OMat, finite-difference Hessian to precondition DFT's relaxation (11 atoms): 11 s on 4 vCPUs (AMD EPYC).", "Our DFT code, HSE06 single point with band energies (11 atoms, 16 k-points, bands at 2 k-points): 6 s on 16 vCPUs (Intel Xeon)."]}}, {"of": "a study of the band edges with spin–orbit coupling", "report": ["VASP calculated the crystal again in r²SCAN with spin–orbit coupling, self-consistently and with no atom moved. VASP's levels were taken at the k-points of our DFT code's edges. The bands without the coupling are our DFT code's, and so is the finding of which levels have opposed spins.", "Band gap with the coupling: 7.08 eV, indirect, from the zone-boundary point k = (0, 0, 0.5) to Γ. At the valence edge's k-point the direct gap is only 7.1 meV wider. Here k is in the reciprocal axes of the conventional cell.", "Without the coupling, the conduction edge at Γ has three levels within 161 meV. With it, the second pair of levels there lies 78 meV higher than the first, and the third 181 meV higher. The closest fit to one threefold level has a split-off energy of 74 meV, with the reverse of the coupling's sign in p orbitals. That doesn't count as a value, since unrelated levels can fit an energy so far under their spread by chance.", "Without the coupling, the valence edge isn't a threefold level that lies clear of the other bands, so it gets no split-off energy.", "Spins at the valence edge: the band's two branches lie within 1 meV of each other. Near the zone-boundary point k = (0, 0, 0.5) they have no splitting that is linear in k, or one with a coefficient under 0.05 eV Å.", "Spins at the conduction edge: the band's two branches lie within 1 meV of each other. Near Γ they have no splitting that is linear in k, or one with a coefficient under 0.05 eV Å. The fit gives about 0.035, which is too small for this tool to resolve."]}], "notes_on_the_results": {"notes": ["Spin–orbit coupling doesn't change the gap in r²SCAN on this structure, and so is taken not to change HSE06's."], "on_the_method": {"known_error": "In our tests on 19 halides to which it gave over 6 eV, HSE06 was 2 eV narrower than the measured gap on average."}}, "run_times": {"this_property": ["Our DFT code, HSE06 single point with band energies (11 atoms, 36 k-points, bands at 7 k-points): 14 s on 16 vCPUs (Intel Xeon).", "Our DFT code, r²SCAN+SOC single point with band energies (11 atoms, 60 k-points, with a search for the band edges over many further k-points): 53 s on 16 vCPUs (Intel Xeon).", "Together these used 18 vCPU-minutes.", "Of these, the runs added for a study of the band edges with spin–orbit coupling (methods run: r²SCAN+SOC) used 14 vCPU-minutes.", "A calculation may also rest on runs that weren't added for it."]}}